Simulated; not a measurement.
{"formula": "VHP2O7", "space_group": "P2_1", "property": "electric field gradients and quadrupole couplings", "method": {"name": "r²SCAN+U (U = 1 eV on V)", "program": "dft", "known_error": "In our tests on 74 crystals, none a known magnet or with a U, 83 quadrupole couplings lay typically 10% from the measured ones, but small ones can be far off, and in four salts with nearly degenerate d orbitals Fe's Mössbauer splittings were mostly 1.6 to 3 times too large."}, "notes": ["The gradients are for atoms at rest. Vzz is the tensor's principal value of largest size. A coupling is the size of eQVzz/h, for the isotope's tabulated quadrupole moment Q (Stone, IAEA, INDC(NDS)-0833, 2021). A site's number counts its element's sites in the structure's order.", "The gradients are those of the magnetic state, whose order, uneven filling of the orbitals or slight distortion can give a site a gradient or an asymmetry that the structure's symmetry forbids. Where it makes a site's atoms differ, the largest is given. An NQR line leaves out the hyperfine field of that order, which would split it.", "Our tests had no ²H. Where water or a CH₃, NH₃ or NH₄ group turns, a measured coupling is an average, and can be far smaller.", "The remaining notes are on the crystal's structure and ground state.", "In our tests on oxides, the gap in r²SCAN with a U missed measured ones by 0.5 eV on average, and was about as often too wide as too narrow.", "r²SCAN+U can choose the wrong magnetic order, or give one to a crystal that really has none."], "caution": "The crystal's structure or ground state is in some doubt; see the notes after the results.", "structure": {"cell": {"a": 4.914, "b": 7.801, "c": 7.253, "beta": 111.29}, "sites": [["V", "2a", 0.042, 0, 0.2343], ["H", "2a", 0.2237, 0.1853, 0.9221], ["P", "2a", 0.3638, 0.8197, 0.9583], ["P", "2a", 0.3597, 0.7108, 0.5785], ["O", "2a", 0.2219, 0.6521, 0.9723], ["O", "2a", 0.1867, 0.5563, 0.5932], ["O", "2a", 0.2472, 0.9743, 0.027], ["O", "2a", 0.2423, 0.8033, 0.3825], ["O", "2a", 0.3155, 0.1748, 0.3662], ["O", "2a", 0.2939, 0.3032, 0.9141], ["O", "2a", 0.3424, 0.8538, 0.7394]], "relaxed_in": "r²SCAN+U (U = 1 eV on V)", "starting_structure": "a calculated one from the Open Quantum Materials Database"}, "values": {"sites": {"V": {"Vzz_1e21_V_per_m2": -9.07, "asymmetry": 0.72, "Vzz_axis": "at 80° to its shortest bond (to O)", "isotope": "51V", "quadrupole_coupling_size_MHz": 11.4, "highest_NQR_line_MHz": 2.31}, "H": {"Vzz_1e21_V_per_m2": 3.11, "asymmetry": 0.12, "isotope": "2H", "quadrupole_coupling_size_MHz": 0.215, "highest_NQR_line_MHz": 0.168}, "P1": {"Vzz_1e21_V_per_m2": -4.98, "asymmetry": 0.7}, "P2": {"Vzz_1e21_V_per_m2": 6.95, "asymmetry": 0.22}, "O1": {"Vzz_1e21_V_per_m2": 8.86, "asymmetry": 0.15, "isotope": "17O", "quadrupole_coupling_size_MHz": 5.48, "highest_NQR_line_MHz": 1.64}, "O2": {"Vzz_1e21_V_per_m2": 9.47, "asymmetry": 0.39, "isotope": "17O", "quadrupole_coupling_size_MHz": 5.86, "highest_NQR_line_MHz": 1.71}, "O3": {"Vzz_1e21_V_per_m2": 8.95, "asymmetry": 0.42, "isotope": "17O", "quadrupole_coupling_size_MHz": 5.54, "highest_NQR_line_MHz": 1.61}, "O4": {"Vzz_1e21_V_per_m2": 9.76, "asymmetry": 0.1, "isotope": "17O", "quadrupole_coupling_size_MHz": 6.04, "highest_NQR_line_MHz": 1.81}, "O5": {"Vzz_1e21_V_per_m2": 9.49, "asymmetry": 0.22, "isotope": "17O", "quadrupole_coupling_size_MHz": 5.87, "highest_NQR_line_MHz": 1.75}, "O6": {"Vzz_1e21_V_per_m2": -13.0, "asymmetry": 0.77, "isotope": "17O", "quadrupole_coupling_size_MHz": 8.05, "highest_NQR_line_MHz": 2.21}, "O7": {"Vzz_1e21_V_per_m2": 12.9, "asymmetry": 0.51, "isotope": "17O", "quadrupole_coupling_size_MHz": 7.97, "highest_NQR_line_MHz": 2.28}}}, "ground_state": {"method": "r²SCAN+U", "program": "dft", "energy_above_hull_meV_per_atom": 21, "magnetic_order": "ferromagnetic", "kind_of_order_is_decided_in_this_method": false}, "notes_on_the_results": {"notes": ["By Löwdin's projections, V's d orbitals hold 3.15 electrons, and dxy + dx²−y² − (dxz + dyz)/2 − dz² is −0.66, with z along the axis of Vzz. These counts move charge from anions to cations, so they compare only between sites with like neighbours, and to about 0.03 electron. A positive imbalance makes Vzz more positive, but uneven p orbitals, which aren't counted, often outweigh it.", "The remaining notes are on the crystal's structure and ground state.", "The crystal lies 21 meV per atom above another structure of this formula, one built by analogy with a form of FeHP₂O₇, in space group P2_1/c.", "The magnetic order is undecided, since the lowest states are too close to rank with confidence.", "The gap depends on the order: in r²SCAN+U and on the same k-points, another state, with opposed spins and no net moment, has a gap that is 0.18 eV wider.", "The electrons with a U may settle in several states, and this is the lowest that a search found in this cell."]}, "run_times": {"this_property": ["r²SCAN+U single point with electric field gradients (22 atoms, 144 k-points, spin-polarised): 70 s on 16 vCPUs (Intel Xeon).", "r²SCAN+U single point (22 atoms, 144 k-points, spin-polarised): 52 s on 16 vCPUs (AMD EPYC).", "Together these used 33 vCPU-minutes."]}}